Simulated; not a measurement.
{"formula": "Mo5Si3", "space_group": "I4/mcm", "property": "orbital make-up of the electronic states", "method": {"name": "r²SCAN, with Löwdin's projections of the states", "program": "our DFT code", "known_error": "In our tests on 61 crystals, our DFT code and VASP agreed within 0.05 eV on a centre and 1 point on a share nine times in ten, but another choice of orbitals often changes a share by 10 to 60% of itself, and typically moves a centre by 0.1 eV, or by 0.3 for an early metal's d and 0.7 for a metal's p."}, "notes": ["Our DFT code projects the states on free atoms' orbitals, made orthogonal by Löwdin's method, and our own script averages over energy, so counts and shares are approximate.", "A shell's centre is the mean energy of the middle 80% of its filled states, over all its element's atoms, and its marks are the means around their 10% and 90% points. Its count includes its share of the bonds, so a formally empty shell has one too.", "Energies are from the Fermi level, and states are counted down to −17 eV. A shell may have gaps between its marks, so its centre is a mean and needn't be a level. Weight in a distant band can pull a mark far out, and the centre too.", "Densities of states are of both spins, and are converged to about 5%, except beside narrow peaks and in dips. Those at the Fermi level are averaged over about 0.1 eV, so beside a steep edge they take in its tail.", "The rest of the states lies in shells that aren't named, such as most elements' outer s, or in no orbital, as between the atoms. Most metals' empty p shells aren't projected on, so their neighbours' counts and shares take in part of that weight."], "values": {"filled_shells": {"Mo 4d": {"electrons_per_atom": 5.4, "centre_eV": -3.08, "lower_mark_eV": -6.3, "upper_mark_eV": -0.7}, "Si 3p": {"electrons_per_atom": 2.7, "centre_eV": -4.5, "lower_mark_eV": -7.1, "upper_mark_eV": -2.1}}, "states_at_the_fermi_level_per_eV_per_atom": 0.5, "mean_states_per_eV_per_atom_in_ranges_from_the_fermi_level": {"−1.5 to 0 eV": 0.52, "−0.3 to 0 eV": 0.42, "0 to 0.3 eV": 0.74, "0 to 1.5 eV": 0.71}, "shares_at_the_fermi_level_percent": {"Mo 4d": 90, "Si 3p": 5, "the rest": 6}, "states_at_the_fermi_level_per_eV_per_atom_of_its_element": {"Mo 4d": 0.71, "Si 3p": 0.061}}, "structure": {"cell": {"a": 9.644, "c": 4.891}, "sites": [["Mo", "4b", 0, 0.5, 0.25], ["Mo", "16k", 0.077, 0.224, 0], ["Si", "4a", 0, 0, 0.25], ["Si", "8h", 0.1672, 0.6672, 0]], "relaxed_in": "r²SCAN", "starting_structure": "a measured one from the Crystallography Open Database"}, "ground_state": {"method": "r²SCAN", "program": "our DFT code", "energy_above_hull_meV_per_atom": 0, "magnetic_order": "none"}, "notes_on_the_results": {"notes": ["Within 1.5 eV of the Fermi level the density of states, per eV and atom and averaged over about 0.1 eV, is highest (0.90) at +0.30 eV. It stays above half of that from −0.03 to +1.43 eV. Within 1.5 eV of the Fermi level it is lowest (0.39) at −1.20 eV."]}, "run_times": {"this_property": ["Our DFT code, r²SCAN single point with density of states (16 atoms, 8×8×8 k-mesh, 15×15×15 k-mesh for the density of states): 27 s on 16 vCPUs (AMD EPYC)."]}}